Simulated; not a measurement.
{"material": "amorphous SiO₂/largely crystalline HfO₂ with an oxide layer of 75% Li and 25% Na", "family": "dipole layers between amorphous silica and largely crystalline hafnia", "design": {"dopant": "Li", "codopant": "Na", "share": 25}, "added_cations_1e14_per_cm2": {"Li": 5.44, "Na": 1.81}, "method": "Learned potentials made this structure. NEP89 quenched the two films, and PET-MAD relaxed them, and then, with every mass set to 25 u, melted the middle of the stack at 5000 K, held it at 3200 K for 4.5 ps, cooled it to 1400 K in 9 ps and then to 100 K, and relaxed it. r²SCAN at 500 eV (PAW, Γ point, dipole correction) then relaxed it for up to 12 steps, towards 0.12 eV/Å. Atoms tagged 0 stayed where the potentials put them, and those tagged 2 moved as one body. The undoped stacks' and crystalline oxides' values were calculated beforehand in the DFT code, with the same PAW files. A threshold shift is the vacuum step of a blank, which is the same stack with a layer of HfO₂, less this stack's.", "check_against_measurements": "This method missed its check: for six elements, differences between mean shifts were 0.32 V off, where 0.25 was allowed and predicting no change gives 0.44. That supports a large change's direction, and not its size. The other quantities are unchecked. No measured shift was compared for Li. No measured shift was compared for Na.", "limits": "There is no silicon channel, gate metal or fixed charge, and the layer was put at the interface by hand. The potentials have no explicit long-range electrostatics. PET-MAD's energies favour large dipoles more than r²SCAN's do, so it probably exaggerates differences between layers. The slab's free faces can set its gap. The melt's height is fixed by an assumed volume for each oxide, which the added thickness mostly repeats.", "note": "This is one small glass. Its step scatters from glass to glass by 0.6 to 1.2 V, depending on the layer, so only the mean of many is a prediction. A state's shares are as the DFT code divides it among the atoms, and another division would give other shares.", "zero_of_the_shifts": "The blank only adds HfO₂ to HfO₂, which should shift nothing, yet its vacuum step lies 0.26 ± 0.05 V from that of the stack with no layer, for an unknown cause. So the zero of these shifts is unsure by about that much, and those from the blank were mostly more negative than the measured ones.", "threshold_shift_of_all_cells_V": {"mean": -1.028, "standard_error": 0.078, "cells": 127, "mean_from_the_stack_with_no_layer": -0.762}, "r2SCAN": {"vacuum_step_hafnia_less_silica_eV": -0.183, "slab_gap_eV": 3.489, "highest_filled_state_shares": {"O": 0.93, "Si": 0.04, "Hf": 0.0, "Li": 0.02, "Na": 0.01}, "lowest_empty_state_shares": {"O": 0.6, "Si": 0.36, "Hf": 0.01, "Li": 0.02, "Na": 0.01}, "threshold_shift_V": -1.083, "largest_force_left_eV_per_angstrom": 0.106, "dopants": {"Li": {"effective_coordination_number": 2.64, "oxygen_bond_angstrom": 1.932, "share_of_its_oxygens_on_Si": 0.56, "share_of_its_oxygens_on_Hf": 0.69}, "Na": {"effective_coordination_number": 3.32, "oxygen_bond_angstrom": 2.369, "share_of_its_oxygens_on_Si": 0.75, "share_of_its_oxygens_on_Hf": 0.25}}, "Si_O_Si_bridges": 43, "oxygens_on_one_Si": 10, "O_O_bonds": 0}, "structure_from_the_learned_potentials": {"cell_angstrom": [10.5, 10.5, 28.0], "elements": "O O Si O O O O O O Si Si O Si Si Si O O O Si O O O Si O O O Si Si O O Si O O O Si O Si O O Si O O O O O Si O Si O Si Si O O Si Si Si O O O O O Si O O O O Si Si O O O O Hf O O Hf Hf O O Hf O O O Hf O O O O O O O O O Hf O O O Hf Hf O O Hf O Hf O O Hf O Hf O Hf O O O Hf O Hf Hf O O O O O Hf Hf O Hf Hf Hf Hf O O O O O O Hf O O O O Hf O O Li Li Li O O Li Na O Li Li O Na", "tags": "011110111000001011111011111000010110111000100010011000110110111011010101211221211111222112112222112221111222212121111222221121121111112211222222111111111111", "positions_angstrom": [[4.499, 5.243, 8.274], [1.898, 2.614, 10.02], [5.858, 4.706, 14.104], [0.363, 4.921, 16.873], [2.342, 8.581, 12.28], [5.368, 9.921, 8.104], [7.147, 4.085, 13.423], [9.178, 0.605, 10.964], [8.358, 8.373, 9.433], [0.792, 3.009, 8.924], [7.914, 2.068, 6.65], [8.447, 5.785, 8.783], [2.76, 0.124, 5.91], [0.438, 2.083, 6.14], [9.292, 7.057, 9.533], [2.792, 8.955, 5.496], [4.519, 9.924, 12.454], [9.304, 6.687, 11.228], [9.485, 7.476, 12.6], [0.275, 7.188, 9.042], [7.051, 10.062, 12.16], [0.823, 3.657, 5.755], [3.178, 9.783, 11.555], [6.156, 1.305, 10.053], [6.246, 8.69, 14.223], [7.906, 2.751, 11.4], [1.746, 2.155, 11.58], [3.788, 9.513, 8.297], [1.086, 4.467, 8.206], [6.609, 2.054, 5.645], [2.963, 7.455, 6.327], [5.549, 6.715, 10.245], [4.731, 3.863, 6.02], [5.566, 3.512, 15.165], [5.126, 5.297, 9.787], [4.02, 1.155, 5.491], [4.011, 3.916, 12.072], [0.426, 7.19, 13.37], [2.262, 0.638, 11.71], [8.201, 5.135, 7.326], [9.337, 1.757, 5.897], [6.716, 5.608, 6.757], [0.186, 2.411, 12.023], [8.079, 3.522, 7.354], [2.84, 0.066, 7.529], [6.01, 0.874, 8.519], [6.21, 4.048, 9.856], [5.057, 2.26, 6.177], [9.622, 5.495, 6.556], [9.386, 2.234, 11.029], [6.393, 2.76, 10.793], [3.342, 8.028, 7.804], [1.396, 0.926, 5.449], [5.08, 5.308, 6.745], [1.651, 8.27, 13.76], [7.112, 7.405, 14.733], [7.493, 1.018, 7.84], [5.195, 2.804, 11.894], [2.568, 7.627, 14.956], [1.676, 6.366, 6.344], [3.824, 4.759, 10.709], [5.897, 10.022, 13.32], [9.834, 2.915, 9.64], [4.261, 6.503, 5.946], [3.486, 9.556, 9.945], [8.33, 7.031, 13.695], [0.707, 5.04, 6.693], [8.608, 10.426, 12.385], [0.707, 1.94, 7.722], [2.646, 3.149, 12.485], [5.08, 1.998, 7.79], [8.741, 0.915, 13.666], [9.033, 4.666, 21.012], [5.47, 10.185, 18.904], [5.904, 0.83, 14.26], [3.782, 2.079, 22.117], [7.282, 2.08, 22.119], [2.092, 2.193, 18.82], [5.53, 6.028, 22.492], [1.855, 8.989, 16.592], [7.365, 10.052, 16.953], [5.529, 7.328, 18.036], [3.696, 2.378, 16.824], [9.013, 8.924, 17.251], [0.278, 8.802, 20.736], [9.034, 3.224, 22.541], [3.781, 8.801, 20.733], [3.586, 10.129, 16.701], [9.062, 3.35, 15.173], [3.785, 6.08, 20.533], [7.297, 4.777, 17.042], [3.779, 4.995, 16.876], [7.276, 8.8, 20.734], [9.026, 9.914, 21.019], [7.279, 6.082, 20.533], [9.027, 0.78, 22.491], [2.025, 4.99, 18.891], [0.291, 6.332, 18.308], [5.529, 9.918, 21.022], [7.286, 3.551, 20.725], [2.03, 3.221, 22.535], [0.318, 1.022, 18.438], [8.914, 7.434, 18.609], [5.507, 3.601, 17.229], [9.146, 4.943, 18.831], [0.282, 6.082, 20.532], [5.534, 4.668, 21.01], [5.53, 0.783, 22.498], [0.278, 7.325, 22.122], [9.078, 10.132, 18.92], [3.78, 7.326, 22.122], [0.139, 7.707, 16.767], [9.025, 8.47, 22.546], [5.52, 4.899, 18.898], [9.112, 3.578, 17.171], [2.314, 7.454, 17.962], [7.244, 6.262, 18.363], [0.28, 2.078, 22.116], [2.029, 6.026, 22.488], [3.784, 3.55, 20.723], [2.03, 0.779, 22.489], [0.277, 0.831, 20.532], [7.739, 7.516, 16.216], [7.221, 0.928, 18.381], [7.276, 7.325, 22.123], [0.462, 2.424, 16.916], [2.073, 3.577, 17.389], [2.029, 9.913, 21.017], [7.451, 2.38, 14.594], [3.86, 6.299, 18.445], [1.957, 10.139, 18.775], [8.99, 2.111, 18.546], [0.11, 10.254, 16.805], [9.48, 9.092, 12.511], [3.787, 0.831, 20.534], [2.029, 8.469, 22.544], [3.75, 0.858, 18.379], [5.517, 2.138, 18.575], [7.277, 0.831, 20.535], [0.282, 3.551, 20.721], [5.527, 8.472, 22.551], [2.033, 4.665, 21.01], [9.03, 6.028, 22.49], [5.532, 3.226, 22.536], [9.002, 10.002, 9.268], [4.31, 1.032, 15.444], [3.797, 6.251, 15.135], [4.446, 4.905, 13.282], [1.19, 9.599, 14.565], [5.629, 9.111, 17.346], [2.223, 6.447, 9.503], [7.218, 2.254, 16.662], [6.661, 8.002, 9.844], [10.45, 0.505, 14.904], [5.998, 6.193, 14.754], [10.04, 5.428, 14.717]]}, "structure_after_r2SCAN": {"cell_angstrom": [10.5, 10.5, 28.0], "elements": "O O Si O O O O O O Si Si O Si Si Si O O O Si O O O Si O O O Si Si O O Si O O O Si O Si O O Si O O O O O Si O Si O Si Si O O Si Si Si O O O O O Si O O O O Si Si O O O O Hf O O Hf Hf O O Hf O O O Hf O O O O O O O O O Hf O O O Hf Hf O O Hf O Hf O O Hf O Hf O Hf O O O Hf O Hf Hf O O O O O Hf Hf O Hf Hf Hf Hf O O O O O O Hf O O O O Hf O O Li Li Li O O Li Na O Li Li O Na", "tags": "011110111000001011111011111000010110111000100010011000110110111011010101211221211111222112112222112221111222212121111222221121121111112211222222111111111111", "positions_angstrom": [[4.499, 5.243, 8.274], [1.892, 2.543, 9.998], [5.846, 4.664, 13.901], [0.403, 4.75, 16.568], [2.333, 8.437, 12.102], [5.368, 9.921, 8.104], [7.121, 4.127, 13.142], [9.141, 0.515, 10.765], [8.282, 8.35, 9.474], [0.792, 3.009, 8.924], [7.914, 2.068, 6.65], [8.447, 5.785, 8.783], [2.76, 0.124, 5.91], [0.438, 2.083, 6.14], [9.265, 7.069, 9.486], [2.792, 8.955, 5.496], [4.516, 9.768, 12.396], [9.354, 6.594, 11.125], [9.515, 7.403, 12.481], [0.219, 7.295, 8.929], [7.061, 9.811, 11.981], [0.823, 3.657, 5.755], [3.172, 9.695, 11.509], [6.123, 1.283, 10.053], [6.256, 8.62, 14.153], [7.884, 2.618, 11.379], [1.722, 2.052, 11.545], [3.788, 9.513, 8.297], [1.086, 4.467, 8.206], [6.609, 2.054, 5.645], [2.963, 7.455, 6.327], [5.485, 6.683, 10.319], [4.731, 3.863, 6.02], [5.604, 3.399, 14.879], [5.087, 5.276, 9.798], [4.02, 1.155, 5.491], [3.931, 3.851, 12.009], [0.438, 7.082, 13.241], [2.284, 0.557, 11.704], [8.201, 5.135, 7.326], [9.337, 1.757, 5.897], [6.716, 5.608, 6.757], [0.156, 2.239, 11.965], [8.079, 3.522, 7.354], [2.84, 0.066, 7.529], [6.01, 0.874, 8.519], [6.198, 4.043, 9.879], [5.057, 2.26, 6.177], [9.622, 5.495, 6.556], [9.366, 2.132, 10.958], [6.362, 2.738, 10.792], [3.342, 8.028, 7.804], [1.396, 0.926, 5.449], [5.08, 5.308, 6.745], [1.686, 8.136, 13.603], [7.103, 7.302, 14.584], [7.493, 1.018, 7.84], [5.123, 2.746, 11.852], [2.611, 7.472, 14.758], [1.676, 6.366, 6.344], [3.758, 4.688, 10.644], [5.934, 9.895, 13.179], [9.83, 2.928, 9.639], [4.261, 6.503, 5.946], [3.481, 9.538, 9.911], [8.324, 7.005, 13.537], [0.707, 5.04, 6.693], [8.605, 10.282, 12.173], [0.707, 1.94, 7.722], [2.578, 3.084, 12.455], [5.08, 1.998, 7.79], [8.718, 0.79, 13.43], [9.062, 4.473, 20.686], [5.509, 10.006, 18.573], [5.955, 0.764, 14.004], [3.811, 1.886, 21.791], [7.311, 1.887, 21.793], [2.113, 2.011, 18.484], [5.56, 5.835, 22.166], [1.895, 8.849, 16.405], [7.422, 9.876, 16.633], [5.541, 7.161, 17.743], [3.737, 2.205, 16.506], [9.058, 8.748, 16.996], [0.307, 8.61, 20.41], [9.064, 3.031, 22.215], [3.81, 8.609, 20.407], [3.657, 9.955, 16.401], [9.083, 3.285, 14.84], [3.815, 5.887, 20.208], [7.321, 4.621, 16.73], [3.799, 4.824, 16.555], [7.305, 8.608, 20.408], [9.055, 9.722, 20.693], [7.309, 5.889, 20.208], [9.056, 0.587, 22.165], [2.058, 4.79, 18.572], [0.333, 6.153, 18.01], [5.558, 9.725, 20.696], [7.315, 3.359, 20.399], [2.06, 3.028, 22.209], [0.335, 0.873, 18.126], [8.97, 7.259, 18.356], [5.535, 3.435, 16.935], [9.174, 4.758, 18.503], [0.311, 5.89, 20.206], [5.563, 4.475, 20.684], [5.559, 0.59, 22.172], [0.308, 7.132, 21.796], [9.099, 9.972, 18.617], [3.809, 7.133, 21.796], [0.17, 7.535, 16.474], [9.055, 8.277, 22.22], [5.541, 4.722, 18.575], [9.134, 3.416, 16.863], [2.318, 7.27, 17.725], [7.28, 6.112, 18.042], [0.309, 1.886, 21.79], [2.058, 5.833, 22.162], [3.813, 3.357, 20.398], [2.059, 0.586, 22.163], [0.307, 0.638, 20.206], [7.75, 7.308, 16.058], [7.256, 0.745, 18.053], [7.305, 7.133, 21.797], [0.479, 2.244, 16.568], [2.098, 3.399, 17.06], [2.058, 9.72, 20.691], [7.474, 2.338, 14.279], [3.89, 6.116, 18.137], [1.986, 9.947, 18.427], [9.021, 1.944, 18.233], [0.128, 10.087, 16.537], [9.56, 9.011, 12.331], [3.817, 0.638, 20.208], [2.059, 8.276, 22.218], [3.806, 0.689, 18.059], [5.557, 1.96, 18.258], [7.306, 0.639, 20.209], [0.311, 3.358, 20.396], [5.556, 8.28, 22.225], [2.063, 4.472, 20.684], [9.059, 5.835, 22.164], [5.562, 3.033, 22.211], [9.016, 9.909, 9.098], [4.304, 0.883, 15.143], [3.761, 6.049, 14.883], [4.37, 4.874, 13.187], [1.267, 9.491, 14.367], [5.631, 8.944, 17.007], [2.164, 6.6, 9.574], [7.276, 2.11, 16.342], [6.648, 8.025, 10.207], [10.513, 0.397, 14.716], [5.971, 6.126, 14.582], [10.071, 5.371, 14.551]]}, "run_times": ["melt and quench of 2 cells with the learned potential PET-MAD, 64 runs (156 atoms): 2,222 to 4,991 s each on 4 vCPUs (AMD EPYC, Intel Xeon).", "r²SCAN relaxation, 127 runs (156 atoms): 95 to 758 s each on 16 vCPUs (AMD EPYC, Intel Xeon).", "HSE06 single point, 4 runs (156 atoms): 324 to 595 s each on 16 vCPUs (AMD EPYC, Intel Xeon)."]}